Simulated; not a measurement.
{"formula": "Mg2ZnO3", "space_group": "P-3m1", "property": "electric field gradients and quadrupole couplings", "method": {"name": "r²SCAN", "program": "dft", "known_error": "In our tests on 74 crystals, 83 quadrupole couplings of various elements lay typically 10% from the measured ones, and within 25% four times in five, though small ones can be far off."}, "notes": ["The gradients are for atoms at rest. Vzz is the tensor's principal value of largest size. A coupling is the size of eQVzz/h, for the isotope's tabulated quadrupole moment Q (Stone, IAEA, INDC(NDS)-0833, 2021). A site's number counts its element's sites in the structure's order.", "The remaining notes are on the crystal's structure and ground state.", "The gap in r²SCAN is typically 20 to 30% too narrow, by our tests."], "caution": "The crystal's structure or ground state is in some doubt; see the notes after the results.", "structure": {"cell": {"a": 2.991, "c": 7.307}, "sites": [["Mg", "2d", "1/3", "2/3", 0.3341], ["Zn", "1a", 0, 0, 0], ["O", "1b", 0, 0, 0.5], ["O", "2d", "1/3", "2/3", 0.8283]], "relaxed_in": "r²SCAN", "starting_structure": "a calculated one from the Materials Project"}, "values": {"sites": {"Mg": {"Vzz_1e21_V_per_m2": 0.116, "asymmetry": 0.0, "isotope": "25Mg", "quadrupole_coupling_size_MHz": 0.558, "highest_NQR_line_MHz": 0.167}, "Zn": {"Vzz_1e21_V_per_m2": -0.49, "asymmetry": 0.0, "Vzz_axis": "along c", "isotope": "67Zn", "quadrupole_coupling_size_MHz": 1.43, "highest_NQR_line_MHz": 0.43}, "O1": {"Vzz_1e21_V_per_m2": -0.195, "asymmetry": 0.0, "isotope": "17O", "quadrupole_coupling_size_MHz": 0.121, "highest_NQR_line_MHz": 0.036}, "O2": {"Vzz_1e21_V_per_m2": 0.101, "asymmetry": 0.0, "isotope": "17O", "quadrupole_coupling_size_MHz": 0.063, "highest_NQR_line_MHz": 0.019}}}, "ground_state": {"method": "r²SCAN", "program": "dft", "energy_above_hull_meV_per_atom": 34, "magnetic_order": "none"}, "notes_on_the_results": {"notes": ["The remaining notes are on the crystal's structure and ground state.", "Learned potentials relaxed some other structures of this formula and put them higher, and DFT didn't calculate them, so one may still be lower."]}, "run_times": {"this_property": ["r²SCAN single point with electric field gradients (6 atoms, 735 k-points): 3 s on 4 vCPUs (AMD EPYC)."]}}